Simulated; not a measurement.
{"formula": "BaSrAu2Sb2", "space_group": "P-3m1", "property": "plasma frequency and Fermi velocity", "method": {"name": "r²SCAN+rVV10", "program": "The DFT code and BoltzTraP2 26.3.1", "known_error": "In our tests on 28 metals, its plasma frequencies missed the measured ones by 13% in the median and were mostly too high, most of all in the magnets Fe and FeSn, at 1.7 and 2.6 times the measured."}, "notes": ["BoltzTraP2 interpolated the bands from 15219 irreducible k-points. The sums over the Fermi surface are at 300 K, without spin–orbit coupling. The plasma frequency is Drude's, unscreened. All electrons are taken to have one mean free path λ, which isn't calculated. Correlations that make electrons heavier are left out."], "caution": "Some of these results are doubtful; see the notes after them.", "values": {"plasma_frequency_eV": 1.13, "rms_fermi_velocity_1e5_m_per_s": 7.63, "resistivity_times_mean_free_path_1e-16_ohm_m2": 323, "lowest_plasma_frequency_eV": 0.36, "highest_plasma_frequency_eV": 1.36, "resistivity_times_mean_free_path_along_best_axis_1e-16_ohm_m2": 230, "resistivity_times_mean_free_path_along_worst_axis_1e-16_ohm_m2": null}, "structure": {"cell": {"a": 4.737, "c": 8.975}, "sites": [["Ba", "1a", 0, 0, 0], ["Sr", "1b", 0, 0, 0.5], ["Au", "2d", "1/3", "2/3", 0.269], ["Sb", "2d", "1/3", "2/3", 0.7423]], "relaxed_in": "r²SCAN+rVV10", "starting_structure": "a calculated one from the Open Quantum Materials Database"}, "ground_state": {"method": "r²SCAN+rVV10", "program": "dft", "energy_above_hull_meV_per_atom": 0, "magnetic_order": "none"}, "notes_on_the_results": {"notes": ["The plasma frequency is 1.36 eV in the ab plane and 0.36 along c, with a root mean square of 1.13. On their own k-mesh, these sums have 0.024 states per eV and atom at the Fermi level.", "The resistivity times λ is 230 × 10⁻¹⁶ Ω m² in the ab plane and 1700 along c, with a harmonic mean of 323. A product of over 999 isn't given as a value, since it is only rough, and the k-mesh's noise can make it far too low.", "These figures aren't quite converged: between the two densest k-meshes that were used, the lowest, the middle and the highest plasma frequency differ by 0.00, 0.05 and 0.05 eV, and their root mean square by 3%.", "In this method it has few carriers, whose number rests on a slight overlap of the bands, so these figures are only rough."]}, "run_times": {"this_property": ["r²SCAN+rVV10 single point with band energies (6 atoms, 375 k-points, bands at 69 k-points): 15 s on 4 vCPUs (AMD EPYC).", "r²SCAN+rVV10 single point with band energies, 23 runs (6 atoms, 375 k-points): from 11 s (bands at 161 k-points) to 73 s (bands at 1,902 k-points) on 16 vCPUs (AMD EPYC), summing to 9.6 min.", "BoltzTraP2, band interpolation and Boltzmann transport, 5 runs (6 atoms, 6 bands): from 3 s (69 irreducible k-points) to 41 s (2,684 irreducible k-points) on 4 vCPUs (Intel Xeon), summing to 60 s.", "BoltzTraP2, band interpolation and Boltzmann transport, 2 runs (6 atoms, 6 bands): 3.5 min (7,303 irreducible k-points) and 16 min (15,219 irreducible k-points) on 32 vCPUs (AMD EPYC).", "Together these used 13 vCPU-hours."]}}